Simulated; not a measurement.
{"title": "Selective deposition: binding and first reactions of Mo(NMe₂)₄ [tetrakis(dimethylamido)molybdenum] on amorphous SiO₂ with 4.1 OH per nm²", "notation": "A star marks what is bound to the surface. NMe₂ is dimethylamido.", "series": [{"series": "Selective deposition: Mo(NMe₂)₄ [tetrakis(dimethylamido)molybdenum] on each surface", "what_changes": "the surface"}, {"series": "Selective deposition: each precursor on amorphous SiO₂ with 4.1 OH per nm²", "what_changes": "the precursor"}], "method": {"slab": "The slab was cut from a glass that the learned potential PET-MAD-S 1.6 quenched from the melt, and that r²SCAN+rVV10 relaxed to zero stress. Its lower part is held, and the cut bonds there are capped with H or OH. That potential chose which silanols to condense, and annealed the top, and r²SCAN+rVV10 then chose among several forms. For this record DFT relaxed all but the 34 held atoms of the slab's 101 (Si₂₉H₁₂O₆₀), in a periodic cell of 12.05 by 12.04 Å at 91° (1.45 nm²) that is 32.5 Å high.", "dft": "Plane-wave PAW DFT, with a cutoff of 540 eV (around which the plane waves fade out), the Γ point alone, Gaussian smearing of 0.01 eV and a dipole correction. Each gas is one molecule in a box, at the same cutoff. Structures were converged on r²SCAN+rVV10's own forces, to 0.03 eV/Å unless a doubt says otherwise, by our optimiser, in which a learned potential only chooses the next point. Each energy is then a single point with a search for lower electronic states, magnetic ones included. The values in HSE06-D3(BJ), optB88-vdW, rev-vdW-DF2 and ωB97M-V are such single points on r²SCAN+rVV10's structures, and not those methods' own minima or saddles.", "search_for_poses": "Poses of the whole molecule were proposed by the learned potential PET-MAD-S 1.6.0 and another learned potential, from 240 starts and by brief heating. DFT relaxed 6 of the lowest. The bound state is the lowest that stayed whole, of those and of the reactions' own starts, and a lower one may exist.", "search_for_reactions": "The sorts of reaction were chosen by rule, from the molecule's groups and the face's sites. Each was searched with the potential PET-MAD (PET-MAD-S 1.6, learned from r²SCAN without spin), with D3(BJ) added, from many docked starts at a few sites of each kind and from the lowest poses, by climbing from half-made bonds and by driving them. A second search with a learned potential proposed further paths. DFT followed the likeliest paths of the likeliest sorts, going by their tops and by how firmly their products are held. A product is its own path's, and a lower one may lie at another site. No barrier was searched for between the gas, the bound state and a path's own start. A lower path, or another reaction altogether, may exist.", "warnings": "The optimiser's points go through the program's interface for dynamics, which can warn of a trajectory's energy whenever the search jumps to an unrelated structure. A real change of electronic state at a given structure shows against its single point, and is then listed as a doubt.", "states": "All of these are r²SCAN+rVV10's, unless a key names another method. An atom's number is its place in the cell, and a bonded neighbour is any atom within about 1.3 times the sum of the covalent radii, which at a saddle can be a mere contact. Energies count from the surface before the step, with any arriving gas far away. An imaginary wavenumber is from DFT's curvature along a direction that the optimiser's model gave, so its size is a lower limit. A slab's gap and edges are those of the whole thin slab at its k-points, surface states and underside included, so they aren't the material's own. Where a molecule has no bound empty level, its LUMO is a state of its box. The dipole is the whole cell's, and is positive where its positive end is on top. Positions are those of the molecule and the atoms that hold it, with the vacuum along +z."}, "known_errors": ["This method's transition states missed our check against measurements: r²SCAN+rVV10 put 18 of 19, mostly of small molecules on silicon and metals, lower against the gas than experiments do, and was off by 0.38 eV on average (76% of their mean size, or 3.7 decades in a rate at 250 °C), and rev-vdW-DF2 by 0.30 eV (59%). A second check judged r²SCAN+rVV10's mean errors by pass marks that we fixed beforehand. Its measurements are mostly of small molecules, and its desorptions mostly of weakly bound ones, near 200 K. The 55 free-energy barriers to desorption from metals were 22% off, mostly too high, which passes, but is no better than guessing one value for all (rev-vdW-DF2 was 30% off, mostly too low, and misses). Without Au and Ag r²SCAN+rVV10's error is 32%, which would miss. The 31 on bare oxides and graphite were 18% off, which passes (rev-vdW-DF2 was 29% off, and misses). The 20 prefactors of desorption were 1.5 decades off, mostly too high, which only just passes, but is no better than guessing one value for all. The 16 free-energy barriers to a first reaction on metals were 26% off, mostly too low, which misses (rev-vdW-DF2 was 26% off, mostly too low, and misses). The 14 free-energy barriers to a layer's decomposition on metals were 51% off, mostly too high, which misses, and is no better than guessing one value for all (rev-vdW-DF2 was 50% off, and misses). The worst was four times too high, in a perfect layer that left its fragments no free site, and 3 more layers gave no value. The 10 chances that a precursor reacts at a collision were 4.2 decades off, too high in 8, which misses, and is no better than guessing one value for all (rev-vdW-DF2 was 4.0 decades off, too high in 8, and misses). About half of those references are our estimates from the dose that saturates a face, whereas the calculation is for its best site. The 12 chances that H₂ or CH₄ reacts at a collision with a metal were 1.6 decades off, too high in 12, which passes (rev-vdW-DF2 was 1.0 decades off, too high in 10, and passes). The 43 full layers' densities were 27% off, which misses. On metals the outcome was right for 42 of 43 molecules that react on heating, and 18 of 27 that leave whole, which misses. Another 5 of its slowest cases hadn't ended. No rate was checked for a precursor of Mo, Ru or Hf, on a native oxide, or for any precursor on a layer.", "In r²SCAN+rVV10, 39 bound states moved by 0.02 eV on average (1% of the binding), and by 0.2 eV at most. The tops of 34 fastest reactions moved by 0.11 eV (11% of the barrier): four were lower by 0.1 to 0.5 eV, and three were higher, the worst by 0.8 and 1.2 eV. Once a slower reaction's top fell by 0.5 eV, which made it the fastest. Both searches share their potentials and their rules for sites, so they can miss the same path.", "Outside the rates, energies are electronic ones, extrapolated to no smearing, with no zero-point, thermal or entropy terms and no spin–orbit coupling. They hold for this slab and coverage, and the slab's size wasn't varied for this case.", "The face is one ideal slab, without steps, defects or impurities other than any that its description names, and it carries one such molecule in each cell.", "These are calculated steps on ideal slabs, and no forecast of whether or where a film grows, even where the methods agree. A rule that we built on such steps called 22 of 50 published cases of selective deposition rightly (44%), where always saying “no selectivity” gets 25.", "The SiO₂ slab isn't in its lowest form. The values here count from the slab as it was prepared, unless they say otherwise."], "doubts": ["This is one patch of 1.5 nm² of one glass, whose sites differ from each other and from other patches'. It has strained small rings, and hollows about 5 Å deep."], "binding": {"value": {"quantity": "adsorption energy, which is negative where it binds. With its sign turned it's the barrier to desorption, if none lies in the way of adsorption", "eV": {"r²SCAN+rVV10": -1.38, "HSE06-D3(BJ)": -1.42, "optB88-vdW": -1.58, "rev-vdW-DF2": -1.27, "ωB97M-V": -1.3}, "agreement": "The slab's 5 methods with dispersion agree on the sign, and span 0.31 eV, or 22% of r²SCAN+rVV10's value."}, "relaxed_poses_above_the_lowest_in_r²SCAN+rVV10_eV": "0.00 (it reacted), 0.05, 0.59 (it reacted), 0.66, 0.69, 0.92. These are the relaxations' own energies, before any search for a lower magnetic state.", "held_by": "2 hydrogen bonds between its N and the face's H", "shortest_distances_Å": {"its N to the face's H": 1.6}, "states": {"the surface alone": {"bonded_neighbours_Å": {"H93": "O92 0.96", "H101": "O100 0.96"}, "bader_charges_e": {"H93": 0.61, "H101": 0.62}, "gap_eV": {"r²SCAN+rVV10": 6.22, "HSE06-D3(BJ)": 7.34}, "band_edges_from_the_vacuum_eV": {"r²SCAN+rVV10": {"highest_filled": -8.15, "lowest_empty": -1.93}, "HSE06-D3(BJ)": {"highest_filled": -9.09, "lowest_empty": -1.75}}, "dipole_e_Å": -0.49}, "the free molecule": {"bonded_neighbours_Å": {"Mo102": "N104 1.94, N131 1.94, N122 1.94, N113 1.94", "N113": "C114 1.45, C112 1.45, Mo102 1.94", "N131": "C130 1.45, C132 1.45, Mo102 1.94"}, "bader_charges_e": {"Mo102": 1.87, "N113": -1.13, "N131": -1.13}, "homo_lumo_gap_eV": {"r²SCAN+rVV10": 1.8, "HSE06-D3(BJ)": 2.91}}, "the bound molecule": {"bonded_neighbours_Å": {"H93": "O92 1.01", "H101": "O100 1.04", "Mo102": "N122 1.91, N104 1.92, N113 1.98, N131 1.99", "N113": "C114 1.46, C112 1.46, Mo102 1.98", "N131": "C132 1.47, C130 1.47, Mo102 1.99"}, "bader_charges_e": {"H93": 0.63, "H101": 0.62, "Mo102": 1.85, "N113": -1.16, "N131": -1.16, "sum over the atoms from the gas": 0.19}, "gap_eV": {"r²SCAN+rVV10": 1.64, "HSE06-D3(BJ)": 2.93}, "dipole_e_Å": 0.19}}, "vibrations": {"method": "r²SCAN+rVV10, harmonic, with imaginary wavenumbers written as negative", "moving_atoms": "C8H26MoN4", "zero_point_energy_less_the_reactants_eV": 0.06, "wavenumbers_per_cm": [3094, 3094, 3091, 3090, 3084, 3072, 3070, 3069, 3067, 3034, 3027, 3020, 3015, 3013, 3003, 2997, 2990, 2976, 2965, 2963, 2960, 2959, 2955, 2949, 2720, 2266, 1506, 1503, 1499, 1497, 1492, 1488, 1484, 1482, 1481, 1480, 1477, 1474, 1471, 1469, 1465, 1460, 1458, 1449, 1445, 1442, 1430, 1423, 1419, 1416, 1264, 1261, 1257, 1249, 1233, 1178, 1167, 1164, 1150, 1146, 1137, 1129, 1125, 1102, 1100, 1084, 1080, 1069, 1055, 1045, 1043, 1041, 1039, 962, 950, 945, 915, 904, 588, 572, 541, 536, 430, 393, 353, 344, 340, 300, 295, 272, 256, 252, 243, 230, 226, 220, 213, 208, 202, 190, 184, 174, 141, 129, 116, 107, 102, 94, 92, 86, 69, 64, 57, 49, 36, 25, 23]}, "positions_Å": "O92 11.24 0.61 15.78; H93 11.21 1.19 16.61; O100 11.16 5.32 15.91; H101 11.99 4.78 16.22; Mo102 13.04 2.78 18.11; C103 12.58 5.07 19.95; N104 13.13 3.73 19.78; C105 13.55 3.15 21.04; H106 13.34 5.76 20.31; H107 11.75 5.08 20.66; H108 12.21 5.45 18.99; H109 13.93 2.14 20.89; H110 12.72 3.11 21.76; H111 14.35 3.75 21.50; C112 10.10 2.76 18.16; N113 11.27 1.88 18.13; C114 11.04 0.68 18.94; H115 10.34 3.71 17.66; H116 9.78 2.98 19.18; H117 9.25 2.32 17.63; H118 10.19 0.10 18.54; H119 11.92 0.04 18.92; H120 10.80 0.93 19.98; C121 15.86 1.95 18.57; N122 14.54 1.60 18.07; C123 14.57 0.36 17.29; H124 16.60 2.02 17.76; H125 15.83 2.90 19.10; H126 16.22 1.18 19.27; H127 15.31 0.42 16.48; H128 13.59 0.16 16.86; H129 14.85 -0.49 17.93; C130 13.37 3.10 15.30; N131 13.32 3.93 16.52; C132 14.37 4.95 16.53; H133 12.95 2.11 15.49; H134 14.40 2.98 14.95; H135 12.77 3.54 14.51; H136 14.30 5.55 17.44; H137 14.28 5.62 15.67; H138 15.37 4.50 16.47"}, "reactions": [{"sort": "exchange of its NMe₂ with the face's O–H", "equation": "O–H* + Mo(NMe₂)₄ → O–Mo(NMe₂)₃* + HNMe₂", "reacting_bonds": {"where_the_path's_search_began": "at an OH bonded to one Si, with that group's own hydrogen", "bonds_to_form": ["H101–N113", "Mo102–O100"], "bonds_to_break": ["O100–H101"], "bonds_free_to_break_or_stay": ["Mo102–N113"]}, "outcome": "No barrier was found along this path. DFT followed it downhill to the reacted state. It starts 0.23 eV below the reactants apart, with the gas's nearest atom 2.0 Å from one of the surface's. That took a rough scan of the bonds' lengths out of a shallow minimum, which rose by no more than 0.04 eV.", "doubts": ["Some of these results are doubtful; see the notes after them."], "values": [{"quantity": "reaction energy with all the products on the surface, from the reactants apart", "eV": {"r²SCAN+rVV10": -1.78, "HSE06-D3(BJ)": -1.68, "optB88-vdW": -1.95, "rev-vdW-DF2": -1.51, "ωB97M-V": -1.89}, "agreement": "The slab's 5 methods with dispersion agree on the sign, and span 0.44 eV, or 25% of r²SCAN+rVV10's value."}, {"quantity": "reaction energy with the by-product in the gas, from the reactants apart", "eV": {"r²SCAN+rVV10": -1.19, "HSE06-D3(BJ)": -1.28, "optB88-vdW": -1.35, "rev-vdW-DF2": -1.06, "ωB97M-V": -1.29}, "agreement": "The slab's 5 methods with dispersion agree on the sign, and span 0.29 eV, or 24% of r²SCAN+rVV10's value."}, {"quantity": "desorption energy of the by-product, which includes the surface's relaxation afterwards, with no barrier searched for", "eV": {"r²SCAN+rVV10": 0.58, "HSE06-D3(BJ)": 0.39, "optB88-vdW": 0.6, "rev-vdW-DF2": 0.45, "ωB97M-V": 0.6}, "agreement": "The slab's 5 methods with dispersion agree on the sign, and span 0.21 eV, or 36% of r²SCAN+rVV10's value."}], "states": [{"state": "the path's start", "is": "no minimum, but the point from which DFT's free relaxation began, as the potential's search placed it", "energy_eV": -0.23, "lengths_Å": {"H101–N113": 2.01, "Mo102–O100": 3.97, "O100–H101": 0.99, "Mo102–N113": 1.96}}, {"state": "the path's end", "is": "a minimum", "energy_eV": -1.78, "lengths_Å": {"H101–N113": 1.02, "Mo102–O100": 2.25, "O100–H101": 2.27, "Mo102–N113": 2.27}, "bonded_neighbours_Å": {"O100": "Si79 1.58, Mo102 2.25", "H101": "N113 1.02", "Mo102": "N122 1.92, N104 1.93, N131 1.99, N113 2.27, O100 2.25", "N113": "H101 1.02, C112 1.47, C114 1.47, Mo102 2.27"}, "bader_charges_e": {"O100": -1.57, "H101": 0.41, "Mo102": 1.93, "N113": -1.1}, "gap_eV": {"r²SCAN+rVV10": 1.45, "HSE06-D3(BJ)": 2.71}, "dipole_e_Å": 0.09}, {"state": "the surface after the step", "is": "a minimum", "lengths_Å": {"Mo102–O100": 1.97}, "bonded_neighbours_Å": {"O100": "Si79 1.61, Mo102 1.97", "Mo102": "N104 1.90, N122 1.92, N131 1.95, O100 1.97"}, "bader_charges_e": {"O100": -1.5, "Mo102": 1.91}, "gap_eV": {"r²SCAN+rVV10": 1.53, "HSE06-D3(BJ)": 2.85}, "band_edges_from_the_vacuum_eV": {"r²SCAN+rVV10": {"highest_filled": -3.19, "lowest_empty": -1.66}, "HSE06-D3(BJ)": {"highest_filled": -4.15, "lowest_empty": -1.3}}, "dipole_e_Å": 0.18}, {"state": "the leaving gas", "is": "a molecule of C₂H₇N", "lengths_Å": {"H101–N113": 1.01}, "bonded_neighbours_Å": {"H101": "N113 1.01", "N113": "H101 1.01, C112 1.45, C114 1.45"}, "bader_charges_e": {"H101": 0.34, "N113": -1.03}, "homo_lumo_gap_eV": {"r²SCAN+rVV10": 5.15, "HSE06-D3(BJ)": 5.6}}], "positions_Å": {"the surface after the step": "Si79 11.29 6.46 14.82; O100 11.63 5.10 15.61; Mo102 12.79 4.29 16.98; C103 14.68 2.56 15.43; N104 14.43 3.81 16.14; C105 15.54 4.75 15.95; H106 15.53 2.03 15.88; H107 14.94 2.75 14.39; H108 13.80 1.92 15.47; H109 15.34 5.69 16.46; H110 15.70 4.95 14.89; H111 16.47 4.32 16.35; C121 12.39 6.18 19.18; N122 13.35 5.32 18.49; C123 14.61 5.24 19.21; H124 12.74 7.22 19.19; H125 11.43 6.17 18.66; H126 12.24 5.87 20.22; H127 15.09 6.22 19.28; H128 15.29 4.56 18.71; H129 14.46 4.88 20.24; C130 10.69 2.86 18.36; N131 12.00 2.66 17.73; C132 12.75 1.59 18.37; H133 10.19 3.73 17.93; H134 10.78 3.00 19.44; H135 10.04 2.00 18.18; H136 13.71 1.46 17.88; H137 12.20 0.64 18.31; H138 12.93 1.81 19.43"}, "notes_on_the_results": {"doubts": ["The single point of the path's end has a force of 0.54 eV/Å, where the run that made its structure had 0.02."]}}], "rates": {"about": "Rates are by transition-state theory, from each named method's energies on r²SCAN+rVV10's structures, with a value for each temperature. The spread is the range of the methods' logarithms. rev-vdW-DF2 and optB88-vdW are close kin, so their agreement shows little. Gases are ideal, with their translation, rigid rotation, symmetry number and spin. Calculated vibrations are r²SCAN+rVV10's harmonic ones, of the whole molecule and of the surface's light atoms that it engages. A small imaginary one counts as real, and any under 50 cm⁻¹ is raised to that. Every site is taken to cover 0.2 nm², to match the calculated one, to ignore its neighbours and to trap each molecule that strikes it while it's empty. Desorption follows from that by detailed balance. “At once” marks a constant over kT/h, about 10¹³ s⁻¹, where this theory fails and no spread is given. A reaction's rate is how fast an unreacted site is converted for good, if that were its only reaction. A product can fall back until its by-product leaves, or until a further step uses it up, which is assumed to take a second. Only the time that a site spends unreacted is counted, so a rate can exceed that step's. A reaction with no barrier, whose product lies below the bound molecule, is taken straight from the gas, with no wait as that molecule, so its rate is an upper limit. The rate includes the wait for a molecule, so it can't exceed the collisions, and methods that all reach that limit may still differ on the barrier. Tunnelling, other conformers and a weakly bound molecule's free gliding are left out, so the spread isn't the whole error. These are single steps on an ideal face, and not rates of growth.", "celsius": [150, 250, 350, 450], "gas_pressure_Pa": 10, "log10_collisions_with_a_site_per_second": [4.2, 4.1, 4.1, 4.1], "the_whole_molecule": {"vibrations": "calculated", "entropy_of_adsorption_J_per_mol_K_at_250_C_and_1_bar": -224, "desorption": {"log10_prefactor_per_second_at_250_C": 19.6, "arrhenius_activation_energy_eV_at_250_C": {"r²SCAN+rVV10": 1.3, "rev-vdW-DF2": 1.2, "optB88-vdW": 1.5, "HSE06-D3(BJ)": 1.34, "ωB97M-V": 1.22}, "log10_rate_constant_per_second": {"r²SCAN+rVV10": [4.1, 7.1, 9.1, 10.5], "rev-vdW-DF2": [5.4, 8.1, 10.0, 11.3], "optB88-vdW": [1.8, 5.2, 7.5, 9.2], "HSE06-D3(BJ)": [3.7, 6.7, 8.8, 10.3], "ωB97M-V": [5.1, 7.9, 9.8, 11.1], "spread": [3.6, 2.9, 2.5, 2.1]}}, "log10_share_of_sites_taken_if_it_did_not_react": {"r²SCAN+rVV10": [-0.3, -2.9, -5.0, -6.5], "rev-vdW-DF2": [-1.2, -4.0, -5.9, -7.2], "optB88-vdW": [0.0, -1.1, -3.4, -5.1], "HSE06-D3(BJ)": [-0.1, -2.6, -4.7, -6.2], "ωB97M-V": [-0.9, -3.7, -5.6, -7.0], "spread": [1.2, 2.9, 2.5, 2.1]}}, "reactions": [{"equation": "O–H* + Mo(NMe₂)₄ → O–Mo(NMe₂)₃* + HNMe₂", "note": "No barrier was found on the path to its product, so its rate is an upper limit.", "vibrations": "calculated", "desorption_of_its_by_product": "at once", "log10_chance_that_a_colliding_molecule_reacts_before_it_leaves": {"r²SCAN+rVV10": [0.0, 0.0, 0.0, 0.0], "rev-vdW-DF2": [0.0, 0.0, 0.0, -0.1], "optB88-vdW": [0.0, 0.0, 0.0, 0.0], "HSE06-D3(BJ)": [0.0, 0.0, 0.0, 0.0], "ωB97M-V": [0.0, 0.0, 0.0, 0.0], "spread": [0.0, 0.0, 0.0, 0.1]}, "log10_rate_per_site_per_second": {"r²SCAN+rVV10": [4.2, 4.1, 4.1, 4.1], "rev-vdW-DF2": [4.2, 4.1, 4.1, 4.0], "optB88-vdW": [4.2, 4.1, 4.1, 4.1], "HSE06-D3(BJ)": [4.2, 4.1, 4.1, 4.1], "ωB97M-V": [4.2, 4.1, 4.1, 4.1], "spread": [0.0, 0.0, 0.0, 0.1]}}]}, "run_times": ["placing of the adsorbate's starts, by geometry alone: 7 s on 4 vCPUs (AMD EPYC).", "relaxations with a learned potential, and not DFT, 2 runs (138 atoms): 3 to 50 s each on one shared H100.", "anneals by molecular dynamics, and relaxations with a learned potential, and not DFT, 2 runs (128 to 138 atoms): 35 to 57 s each on one shared H100.", "search for poses with the learned potential PET-MAD-S 1.6.0 and D3 (138 atoms): 1,403 s on 16 vCPUs (Intel Xeon).", "r²SCAN+rVV10 relaxation, with the learned potential PET-MAD choosing the steps, 11 runs (101 to 138 atoms): 36 to 418 s each on 16 vCPUs (AMD EPYC).", "r²SCAN+rVV10 single point, with a search for lower electronic states, 8 runs (101 to 138 atoms): 47 to 558 s each on 16 vCPUs (AMD EPYC, Intel Xeon).", "r²SCAN+rVV10 relaxation of a molecule in the DFT code, with the learned potential PET-MAD choosing the steps (37 atoms): 172 s on 16 vCPUs (AMD EPYC).", "r²SCAN+rVV10 single point of a molecule in the DFT code, with a search for lower electronic states (37 atoms): 112 s on 16 vCPUs (AMD EPYC).", "search for the step's paths with the learned potential PET-MAD and D3(BJ) (138 atoms): 7,650 s on 16 vCPUs (AMD EPYC).", "first guesses at the step's saddles with the learned potential PET-MAD and D3(BJ) (138 atoms): 862 s on 16 vCPUs (AMD EPYC).", "searches for saddles and their ends with a learned potential, and not DFT, 3 runs (138 atoms): 18 to 379 s each on one shared H100.", "turning groups about their bonds, with no energies: 4 s on 4 vCPUs (AMD EPYC).", "checks of the proposed structures with the learned potential PET-MAD and D3(BJ) (138 atoms): 1,009 s on 8 vCPUs (AMD EPYC).", "r²SCAN+rVV10 search for saddles and their ends in the DFT code, with the learned potential PET-MAD choosing the steps (138 atoms): 1,571 s on 16 vCPUs (AMD EPYC).", "r²SCAN+rVV10 relaxation of a molecule in the DFT code, with the learned potential PET-MAD choosing the steps (10 atoms): 25 s on 8 vCPUs (AMD EPYC).", "r²SCAN+rVV10 single point of a molecule in the DFT code, with a search for lower electronic states (10 atoms): 31 s on 8 vCPUs (AMD EPYC).", "rev-vdW-DF2 single point of a molecule in the DFT code, with a search for lower electronic states (37 atoms): 73 s on 16 vCPUs (AMD EPYC).", "optB88-vdW single point of a molecule in the DFT code, with a search for lower electronic states (37 atoms): 75 s on 16 vCPUs (AMD EPYC).", "HSE06-D3(BJ) single point of a molecule in the DFT code, with a search for lower electronic states (37 atoms): 13 s on one H200.", "ωB97M-V single point of a molecule in the DFT code, with a search for lower electronic states (37 atoms): 26 s on one H200.", "rev-vdW-DF2 single point of a molecule in the DFT code, with a search for lower electronic states (10 atoms): 24 s on 8 vCPUs (AMD EPYC).", "optB88-vdW single point of a molecule in the DFT code, with a search for lower electronic states (10 atoms): 50 s on 8 vCPUs (Intel Xeon).", "HSE06-D3(BJ) single point of a molecule in the DFT code, with a search for lower electronic states (10 atoms): 49 s on 8 vCPUs (Intel Xeon).", "ωB97M-V single point of a molecule in the DFT code, with a search for lower electronic states (10 atoms): 82 s on 8 vCPUs (AMD EPYC).", "rev-vdW-DF2 single point, with a search for lower electronic states, 2 runs (101 to 138 atoms): 30 to 88 s each on 16 vCPUs (AMD EPYC).", "optB88-vdW single point, with a search for lower electronic states, 2 runs (101 to 138 atoms): 29 to 134 s each on 16 vCPUs (AMD EPYC).", "HSE06-D3(BJ) single point, with a search for lower electronic states, 2 runs (101 to 138 atoms): 13 to 31 s each on one H200.", "ωB97M-V single point, with a search for lower electronic states, 2 runs (101 to 138 atoms): 31 to 56 s each on one H200.", "rev-vdW-DF2 single points on 2 structures in the DFT code, with a search for lower electronic states (138 atoms): 455 s on 16 vCPUs (AMD EPYC).", "optB88-vdW single points on 2 structures in the DFT code, with a search for lower electronic states (138 atoms): 400 s on 16 vCPUs (AMD EPYC).", "HSE06-D3(BJ) single points on 2 structures in the DFT code, with a search for lower electronic states (138 atoms): 69 s on one H200.", "ωB97M-V single points on 2 structures in the DFT code, with a search for lower electronic states (138 atoms): 192 s on one H200.", "r²SCAN+rVV10 force constants by finite differences in the DFT code, 12 runs (37 to 138 atoms): 98 to 2,406 s each on 16 vCPUs (AMD EPYC).", "r²SCAN+rVV10 force constants by finite differences in the DFT code (10 atoms): 300 s on 8 vCPUs (AMD EPYC)."]}